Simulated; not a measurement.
{"formula": "Mn2NiIr", "space_group": "I-4m2", "property": "electric field gradients and quadrupole couplings", "method": {"name": "r²SCAN", "program": "our DFT code", "known_error": "These runs use our DFT code's usual PAW data, as the ground state did."}, "notes": ["The gradients are for atoms at rest. Vzz is the tensor's principal value of largest size. A coupling is the size of eQVzz/h, for the isotope's tabulated quadrupole moment Q (Stone, IAEA, INDC(NDS)-0833, 2021). A site's number counts its element's sites in the structure's order.", "Spin–orbit coupling is left out, which can move the gradients at and beside Ir. In our tests it moved some heavy elements' by next to nothing, and Bi's in Bi₂Se₃ by over half.", "The gradients are those of the magnetic state, whose order, uneven filling of the orbitals or slight distortion can give a site a gradient or an asymmetry that the structure's symmetry forbids. Where it makes a site's atoms differ, the largest is given. An NQR line leaves out the hyperfine field of that order, which would split it.", "The remaining notes are on the crystal's structure and ground state.", "A non-collinear magnetic order, of which none was calculated, may be lower.", "r²SCAN can give a metal moments that are too large, or that the real one lacks, and can choose the wrong order.", "r²SCAN's large moments on Mn made several metals' volumes over 5% too large in our tests."], "caution": "Some of these results are doubtful; see the notes after them.", "values": {"sites": {"Mn1": {"Vzz_1e21_V_per_m2": -1.44, "asymmetry": 0.47, "isotope": "55Mn", "quadrupole_coupling_size_MHz": 11.5, "highest_NQR_line_MHz": 3.32}, "Mn2": {"Vzz_1e21_V_per_m2": 2.64, "asymmetry": 0.25, "isotope": "55Mn", "quadrupole_coupling_size_MHz": 21.1, "highest_NQR_line_MHz": 6.25}, "Ni": {"Vzz_1e21_V_per_m2": -3.09, "asymmetry": 0.49, "isotope": "61Ni", "quadrupole_coupling_size_MHz": 12.1, "highest_NQR_line_MHz": 6.3}, "Ir": {"Vzz_1e21_V_per_m2": -5.03, "asymmetry": 0.43, "Vzz_axis": "along c", "isotope": "191Ir", "quadrupole_coupling_size_MHz": 99.3, "highest_NQR_line_MHz": 51.1}}}, "structure": {"cell": {"a": 3.684, "c": 7.639}, "sites": [["Mn", "2a", 0, 0, 0], ["Mn", "2c", 0, 0.5, 0.25], ["Ni", "2b", 0, 0, 0.5], ["Ir", "2d", 0, 0.5, 0.75]], "relaxed_in": "r²SCAN", "starting_structure": "a calculated one from the Alexandria database"}, "ground_state": {"method": "r²SCAN", "program": "our DFT code", "energy_above_hull_meV_per_atom": 82, "magnetic_order": "antiferromagnetic"}, "notes_on_the_results": {"notes": ["By Löwdin's projections in our DFT code, Ir's d orbitals hold 8.21 electrons, and dxy + dx²−y² − (dxz + dyz)/2 − dz² is +0.01, with z along the axis of Vzz. These counts move charge from anions to cations, so they compare only between sites with like neighbours, and to about 0.03 electron. A positive imbalance makes Vzz more positive, but uneven p orbitals, which aren't counted, often outweigh it.", "The gradient at Ir is less sure than the known error says.", "The gradient at Ni is less sure than the known error says. In our repeats of gradients over 0.3 × 10²¹ V/m² that passed our other checks, our DFT code's and VASP's sizes differed by over a quarter at 17 of 48 sites of Ni, against 4% of the sites of most other elements.", "At Mn1, Mn2 and Ni, a coarser mesh of k-points may change the gradient by up to a quarter, or by 0.04 × 10²¹ V/m² where it is small.", "The remaining notes are on the crystal's structure and ground state.", "In its magnetic order, a distortion strains the crystal by up to 0.5% and shifts atoms by up to 0.05 Å, which is averaged out in the structure that is given."]}, "run_times": {"this_property": ["Our DFT code, r²SCAN single point with electric field gradients (8 atoms, 3,808 k-points, spin-polarised): 2.2 min on 16 vCPUs (Intel Xeon).", "Our DFT code, r²SCAN single point with electric field gradients on a coarser k-mesh as a check (8 atoms, 1,728 k-points, spin-polarised): 39 s on 16 vCPUs (Intel Xeon).", "Our DFT code, r²SCAN single point (8 atoms, 880 k-points, spin-polarised): 1.7 min on 16 vCPUs (AMD EPYC).", "Together these used 74 vCPU-minutes."]}}